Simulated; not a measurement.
{"formula": "CeTeCl", "space_group": "Pnma", "property": "a calculation that gave no result", "of": {"calculation": "an absorption spectrum", "settings": {"gap": "HSE06", "wavelength": 589, "thickness": 500}}, "method": {"name": "an absorption spectrum, for the crystal as relaxed in r²SCAN+rVV10", "program": "dft"}, "notes": ["The remaining notes are on the crystal's structure and ground state.", "r²SCAN leaves the 4f electron of trivalent Ce at the Fermi level, which can make an insulator a metal. A partly filled 4f shell has several states in r²SCAN, and a calculation can end in one that is up to 0.1 eV per atom above the lowest.", "With spin–orbit coupling a gap in r²SCAN+rVV10 is usually too narrow, so it needn't be nearer the real one than the gap without.", "r²SCAN+rVV10 can choose the wrong magnetic order, or give one to a crystal that really has none."], "caution": "The crystal's structure or ground state is in some doubt; see the notes after the results.", "structure": {"cell": {"a": 7.911, "b": 4.468, "c": 9.347}, "sites": [["Ce", "4c", 0.238, 0.25, 0.1316], ["Te", "4c", 0.4626, 0.25, 0.8318], ["Cl", "4c", 0.3645, 0.25, 0.4408]], "relaxed_in": "r²SCAN+rVV10", "starting_structure": "a calculated one from the Materials Project"}, "ground_state": {"method": "r²SCAN+rVV10", "program": "dft", "energy_above_hull_meV_per_atom": 0, "magnetic_order": "antiferromagnetic", "kind_of_order_is_decided_in_this_method": false}, "notes_on_the_results": {"notes": ["The electrons settled in another state when the spectrum was calculated.", "The remaining notes are on the crystal's structure and ground state.", "The magnetic order is undecided, since the states that were compared may fill their orbitals differently.", "The ground state's band edges weren't searched for again with spin–orbit coupling, so its gap with that may be too wide.", "Beside the open 4f shell of trivalent Ce, the gap in r²SCAN+rVV10 usually opens at the 4f levels, and one of this size was typically a third of HSE06's in our tests."]}, "run_times": {"this_calculation": ["r²SCAN+rVV10 single point with independent-particle optics, with its SCF unconverged, 4 runs (24 atoms, 60 k-points, spin-polarised): from 7.4 min (1 k-point for the optics, 133 empty bands) to 20 min (214 empty bands) on 16 vCPUs (AMD EPYC), summing to 52 min.", "r²SCAN+rVV10 single point with independent-particle optics (24 atoms, 60 k-points, 1 k-point for the optics, 133 empty bands, spin-polarised): 12 min on 32 vCPUs (AMD EPYC).", "Together these used 20 vCPU-hours."]}}